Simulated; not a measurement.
{"formula": "Ni4Rh4Ga", "space_group": "I4/mmm", "property": "Bader charges", "method": {"name": "r²SCAN, with Bader's analysis of the density", "program": "our DFT code", "known_error": "In our tests on over 100 crystals, our DFT code's and VASP's mean charges of an element differed by 0.01 e in the median, and by about 0.3 e at most, in perchlorates, where our DFT code's match a calculation with all the electrons."}, "notes": ["A Bader charge is not an oxidation state: in a salt it's usually smaller, and in an alloy it also counts how the atoms share the space.", "Our own script averages the atoms' charges, and gives any maximum of the density on a bond between two like atoms of a non-metal or metalloid to those atoms.", "Electrons between the atoms, as in an electride, count as an atom's unless the density has a maximum there.", "The remaining notes are on the crystal's structure and ground state.", "r²SCAN can give a metal moments that are too large, or that the real one lacks, and can choose the wrong order."], "caution": "The crystal's structure or ground state is in some doubt; see the notes after the results.", "structure": {"cell": {"a": 7.736, "c": 3.732}, "sites": [["Ni", "8h", 0.332, 0.332, 0], ["Rh", "8i", 0.3271, 0, 0], ["Ga", "2a", 0, 0, 0]], "relaxed_in": "r²SCAN", "starting_structure": "a calculated one from the Alexandria database"}, "values": {"mean_charges_e": {"Ni": 0.1, "Rh": -0.24, "Ga": 0.55}, "mean_basin_volumes_Å3": {"Ni": 10.8, "Rh": 14.4, "Ga": 11.0}}, "ground_state": {"method": "r²SCAN", "program": "our DFT code", "energy_above_hull_meV_per_atom": 87, "magnetic_order": "ferromagnetic", "kind_of_order_is_decided_in_this_method": false}, "notes_on_the_results": {"notes": ["The remaining notes are on the crystal's structure and ground state.", "The magnetic order is undecided, since the lowest states are too close to rank with confidence."]}, "run_times": {"this_property": ["Our DFT code, r²SCAN single point with Bader charges (9 atoms, 1,296 k-points, spin-polarised): 49 s on 16 vCPUs (Intel Xeon)."]}}